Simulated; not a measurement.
{"formula": "Cu12Sb4S13", "space_group": "I-43m", "property": "the elastic constants, and the bulk, shear and Young's moduli", "method": {"name": "small strains, starting from the crystal as relaxed in vdW-DF-cx", "program": "VASP 6.6.1", "run_in": "vdW-DF-cx", "as_run": ["VASP strained the relaxed crystal, in vdW-DF-cx."], "in_general": "The cell is strained slightly along each independent direction, its atoms are relaxed, and the elastic constants are read from the stresses, in the ground state's own method and magnetic order. The moduli are Hill's means for a dense polycrystal at 0 K. They say how a perfect crystal gives at first, and nothing of when it yields or breaks. Our DFT code, VASP or ABINIT gives the forces and stresses, and our own scripts fit the constants to them. Outside our DFT code they also relax the atoms, and they correct VASP's stress for its cutoff."}, "notes": ["VASP strained the relaxed crystal, in vdW-DF-cx."], "caution": "Some of these results are doubtful; see the notes after them.", "values": {"bulk_modulus_in_GPa": null, "shear_modulus_in_GPa": null, "Young's_modulus_in_GPa": null}, "structure": {"cell": {"a": 10.232}, "sites": [["Cu", "12d", 0.25, 0.5, 0], ["Cu", "12e", 0.2218, 0, 0], ["Sb", "8c", 0.2243, 0.2243, 0.2243], ["S", "2a", 0, 0, 0], ["S", "24g", 0.1166, 0.1166, 0.6348]], "relaxed_in": "vdW-DF-cx", "starting_structure": "a measured one from the Crystallography Open Database"}, "notes_on_the_results": {"notes": ["Stiffness: a strain of about 2% moves atoms by up to 0.47 Å, too far for the stresses to be taken as linear in it, so there are no reliable elastic constants. The crystal is very soft along that motion, or unstable. Atoms of the site Cu2 move furthest, one of them roughly along [10−1], under the strain ε₃ = −2%, ε₆ = +3%.", "A linear fit to the stresses all the same gives, in GPa, C₁₁ = 82.2, C₁₂ = 57.9, C₄₄ = 13.2 (atoms relaxed under strains of about 2%). Hill's mean of those gives a bulk modulus of 66.0 GPa and a shear modulus of 12.8 GPa. These numbers may be far off, and don't count as results."]}, "run_times": {"this_calculation": ["The learned potential PET-OMat, finite-difference Hessian to precondition DFT's relaxation, 2 runs (29 atoms): 10 s each on 4 vCPUs (Intel Xeon).", "VASP, vdW-DF-cx relaxation in a fixed cell for the elastic constants, 2 runs (29 atoms, 7×7×7 k-mesh, 11 steps): 2.4 to 2.7 h each on 32 vCPUs (AMD EPYC).", "Together these used 161 vCPU-hours."]}}